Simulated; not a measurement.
{"formula": "CaSb4Te7", "space_group": "P-3m1", "property": "orbital make-up of the electronic states", "method": {"name": "r²SCAN+rVV10, with Löwdin's projections of the states", "program": "our DFT code", "known_error": "In our tests on 61 crystals, our DFT code and VASP agreed within 0.05 eV on a centre and 1 point on a share nine times in ten, but another choice of orbitals often changes a share by 10 to 60% of itself, and typically moves a centre by 0.1 eV, or by 0.3 for an early metal's d and 0.7 for a metal's p."}, "notes": ["Our DFT code projects the states on free atoms' orbitals, made orthogonal by Löwdin's method, and our own script averages over energy, so counts and shares are approximate.", "A shell's centre is the mean energy of the middle 80% of its filled states, over all its element's atoms, and its marks are the means around their 10% and 90% points. Its count includes its share of the bonds, so a formally empty shell has one too.", "Energies are from the valence-band top, and states are counted down to −17 eV. A shell may have gaps between its marks, so its centre is a mean and needn't be a level. Weight in a distant band can pull a mark far out, and the centre too.", "The shares of the highest filled and the lowest empty state are means over any states that are degenerate with them. Those within 0.3 eV can differ, since a flatter band nearby can outweigh that state.", "The rest of the states lies in shells that aren't named, such as most elements' outer s, or in no orbital, as between the atoms. Most metals' empty p shells aren't projected on, so their neighbours' counts and shares take in part of that weight.", "The empty d shell of Ca is projected on for the shares, and not for the counts.", "The d shell of Ca is wide enough to take in part of the neighbours' states, so its weight in the filled states can be too high.", "These states are calculated without spin–orbit coupling, which would split Sb 5p and Te 5p, and could mix or swap the make-up of the band edges.", "The remaining notes are on the crystal's structure and ground state.", "Without spin–orbit coupling, a narrow gap in r²SCAN+rVV10 of a compound of Sb, Te, Hg or Tl can be too wide as well as too narrow.", "With spin–orbit coupling a gap in r²SCAN+rVV10 is usually too narrow, so it needn't be nearer the real one than the gap without."], "values": {"filled_shells": {"Sb 5s": {"electrons_per_atom": 1.9, "centre_eV": -9.06, "lower_mark_eV": -12.5, "upper_mark_eV": -2.0}, "Sb 5p": {"electrons_per_atom": 2.7, "centre_eV": null, "lower_mark_eV": null, "upper_mark_eV": -2.2}, "Te 5s": {"electrons_per_atom": 1.9, "centre_eV": -11.24, "lower_mark_eV": -12.6, "upper_mark_eV": -7.5}, "Te 5p": {"electrons_per_atom": 4.4, "centre_eV": -2.7, "lower_mark_eV": -5.6, "upper_mark_eV": -1.0}}, "shares_within_0.3_eV_of_the_valence_band_top_percent": {"Te 5p": 74, "Sb 5s": 13, "Sb 5p": 7, "Te 5s": 2, "Ca 3d": 1, "the rest": 3}, "shares_within_0.3_eV_of_the_conduction_band_bottom_percent": {"Sb 5p": 60, "Te 5p": 28, "Te 5s": 6, "Sb 5s": 1, "Ca 3d": 1, "the rest": 4}, "shares_of_the_highest_filled_state_percent": {"Te 5p": 76, "Sb 5s": 18, "Sb 5p": 1, "Te 5s": 1, "the rest": 5}, "shares_of_the_lowest_empty_state_percent": {"Sb 5p": 59, "Te 5s": 18, "Te 5p": 16, "Sb 5s": 3, "the rest": 5}}, "structure": {"cell": {"a": 4.317, "c": 24.433}, "sites": [["Ca", "1a", 0, 0, 0], ["Sb", "2d", "1/3", "2/3", 0.1604], ["Sb", "2d", "1/3", "2/3", 0.4197], ["Te", "1b", 0, 0, 0.5], ["Te", "2c", 0, 0, 0.2282], ["Te", "2d", "1/3", "2/3", 0.6491], ["Te", "2d", "1/3", "2/3", 0.9218]], "relaxed_in": "r²SCAN+rVV10", "starting_structure": "a calculated one, made by putting other elements into a structure from the Materials Project or the Crystallography Open Database and relaxing it with the learned potential PET-OMat"}, "ground_state": {"method": "r²SCAN+rVV10", "program": "our DFT code", "energy_above_hull_meV_per_atom": 21, "magnetic_order": "none"}, "notes_on_the_results": {"notes": ["Part of Sb 5p lies far down, among the s bands, which pull its lower mark down to −9.4 eV, and can pull its centre too, which comes out at −4.09 eV, so neither is given as a value."]}, "run_times": {"this_property": ["Our DFT code, r²SCAN+rVV10 single point with density of states, 2 runs (12 atoms, 192 k-points, 675-point k-mesh for the density of states): 24 to 32 s each on 16 vCPUs (AMD EPYC).", "Of these, the runs added for the analysis of the shells (methods run: r²SCAN+rVV10) used 8.5 vCPU-minutes.", "Of these, the runs added for the analysis of the band edges (methods run: r²SCAN+rVV10) used 6.4 vCPU-minutes.", "A calculation may also rest on runs that weren't added for it."]}}